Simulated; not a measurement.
{"formula": "Al4SbAs3", "space_group": "P-43m", "property": "core-level binding energy in X-ray photoemission", "of": {"line": "As 3d5/2"}, "method": {"name": "HSE06 without the valence electrons' spin–orbit coupling, with a core electron taken out of one atom in a supercell of 32 atoms, and the valence electrons relaxed (ΔSCF)", "program": "dft", "known_error": "In our tests without moments, this calculation in HSE06 put 15 measured lines of elements past Ti too low by 0.4 to 2.8 eV, so only differences between one element's crystals should be set against measurements."}, "notes": ["The hole leaves the supercell charged. The DFT code adds 0.26 eV for its periodic images, with the electrons' permittivity of 8.8 that it gives in r²SCAN.", "Counted from the valence band's top, an energy tells as much of that top as of the atom's charge, and a spectrum that is counted from the Fermi level would lie higher.", "If the valence band's top is mainly of the p states of Sb, spin–orbit coupling would raise it, and the energy with it, by tenths of an eV.", "The energies are the calculation's own, with no measured line to set their scale. In the supercell, the DFT code's search for a lower state of the electrons was off. Satellites, vibrations and surfaces are left out.", "The remaining notes are on the crystal's structure and ground state.", "Without spin–orbit coupling, a narrow gap in r²SCAN+rVV10 of a compound of Sb, Te, Hg or Tl can be too wide as well as too narrow.", "With spin–orbit coupling a gap in r²SCAN+rVV10 is usually too narrow, so it needn't be nearer the real one than the gap without."], "values": {"binding_energy_from_the_valence_band_top_eV": 39.76, "counted_from": "the valence band's top"}, "structure": {"cell": {"a": 5.79}, "sites": [["Al", "4e", 0.2591, 0.2591, 0.2591], ["Sb", "1a", 0, 0, 0], ["As", "3c", 0, 0.5, 0.5]], "relaxed_in": "r²SCAN+rVV10", "starting_structure": "an ordered model of a disordered alloy, made by putting other elements into a structure from the Materials Project or the Crystallography Open Database and relaxing it with the learned potential PET-OMat"}, "ground_state": {"method": "r²SCAN+rVV10", "program": "dft", "energy_above_hull_meV_per_atom": 30, "magnetic_order": "none"}, "notes_on_the_results": {"notes": ["The same calculation in plain r²SCAN gives 40.85 eV. Part of that difference is the core's own, and alike in all of the element's crystals."]}, "run_times": {"this_property": ["HSE06 single point (8 atoms, 32 k-points): 10 s on 16 vCPUs (AMD EPYC).", "r²SCAN DFPT permittivity and Born charges with their ground state (8 atoms, 256 k-points, 9×9×9 k-mesh for the density and further k-points of its own for the field's response): 50 s on 16 vCPUs (AMD EPYC).", "pydefect, image-charge correction: 2 s on 4 vCPUs (AMD EPYC).", "HSE06 ΔSCF core-level binding energy from a ground state and a spin-polarised core-hole run (32 atoms, 2×2×2 k-mesh): 6.8 min on 16 vCPUs (AMD EPYC).", "r²SCAN+rVV10 single point (8 atoms, 32 k-points): 5 s on 4 vCPUs (AMD EPYC).", "r²SCAN single point (8 atoms, 32 k-points): 5 s on 4 vCPUs (AMD EPYC).", "r²SCAN ΔSCF core-level binding energy from a ground state and a spin-polarised core-hole run (32 atoms, 2×2×2 k-mesh): 21 s on 16 vCPUs (AMD EPYC).", "Together these used 2.2 vCPU-hours."]}}